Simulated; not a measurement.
{"material": "amorphous SiO₂/largely crystalline HfO₂ with an oxide layer of 50% Ba and 50% W", "family": "dipole layers between amorphous silica and largely crystalline hafnia", "design": {"dopant": "Ba", "codopant": "W", "share": 50}, "added_cations_1e14_per_cm2": {"Ba": 3.63, "W": 3.63}, "method": "Learned potentials made this structure. NEP89 quenched the two films, and PET-MAD relaxed them, and then, with every mass set to 25 u, melted the middle of the stack at 5000 K, held it at 3200 K for 4.5 ps, cooled it to 1400 K in 9 ps and then to 100 K, and relaxed it. r²SCAN at 500 eV (PAW, Γ point, dipole correction) then relaxed it for up to 12 steps, towards 0.12 eV/Å. Atoms tagged 0 stayed where the potentials put them, and those tagged 2 moved as one body. The undoped stacks' and crystalline oxides' values were calculated beforehand in the DFT code, with the same PAW files. A threshold shift is the vacuum step of a blank, which is the same stack with a layer of HfO₂, less this stack's.", "check_against_measurements": "This method missed its check: for six elements, differences between mean shifts were 0.32 V off, where 0.25 was allowed and predicting no change gives 0.44. That supports a large change's direction, and not its size. The other quantities are unchecked. No measured shift was compared for Ba. No measured shift was compared for W.", "limits": "There is no silicon channel, gate metal or fixed charge, and the layer was put at the interface by hand. The potentials have no explicit long-range electrostatics. PET-MAD's energies favour large dipoles more than r²SCAN's do, so it probably exaggerates differences between layers. The slab's free faces can set its gap. The melt's height is fixed by an assumed volume for each oxide, which the added thickness mostly repeats.", "note": "This is one small glass. Its step scatters from glass to glass by 0.6 to 1.2 V, depending on the layer, so only the mean of many is a prediction. A state's shares are as the DFT code divides it among the atoms, and another division would give other shares.", "zero_of_the_shifts": "The blank only adds HfO₂ to HfO₂, which should shift nothing, yet its vacuum step lies 0.26 ± 0.05 V from that of the stack with no layer, for an unknown cause. So the zero of these shifts is unsure by about that much, and those from the blank were mostly more negative than the measured ones.", "threshold_shift_of_all_cells_V": {"mean": -0.804, "standard_error": 0.086, "cells": 128, "mean_from_the_stack_with_no_layer": -0.54}, "r2SCAN": {"vacuum_step_hafnia_less_silica_eV": -1.049, "slab_gap_eV": 3.579, "highest_filled_state_shares": {"Si": 0.05, "O": 0.94, "Hf": 0.0, "Ba": 0.02, "W": 0.0}, "lowest_empty_state_shares": {"Si": 0.0, "O": 0.4, "Hf": 0.02, "Ba": 0.02, "W": 0.57}, "threshold_shift_V": -0.477, "largest_force_left_eV_per_angstrom": 0.605, "dopants": {"Ba": {"effective_coordination_number": 5.05, "oxygen_bond_angstrom": 2.668, "share_of_its_oxygens_on_Si": 0.4, "share_of_its_oxygens_on_Hf": 0.25}, "W": {"effective_coordination_number": 4.26, "oxygen_bond_angstrom": 1.823, "share_of_its_oxygens_on_Si": 0.0, "share_of_its_oxygens_on_Hf": 0.5}}, "Si_O_Si_bridges": 46, "oxygens_on_one_Si": 4, "O_O_bonds": 0}, "structure_from_the_learned_potentials": {"cell_angstrom": [10.5, 10.5, 30.0], "elements": "Si Si O O Si O Si O Si Si O O O O O O Si O O Si O O Si O O O O O Si O O O O Si O O Si Si O O Si O Si Si O O Si Si O O O O O O Si O O O O O O O Si O O Si O Si Si O O Si O O O Hf Hf O Hf Hf O Hf Hf O O O O O O Hf O O O O O O O O O Hf Hf O O O Hf Hf O O O Hf O O O O Hf O Hf O O Hf Hf O Hf Hf Hf Hf O O O O O Hf O Hf O O O O O Hf O O O Hf O Ba O O O O O O W O W O W O O O O W O O O Ba Ba Ba", "tags": "101011110001111000100001101100000001100111100011101010011100011000010001112212221112122122111221222121121112122221211122121121211122221121211122111111111111111111111111", "positions_angstrom": [[0.717, 3.821, 11.836], [3.743, 7.962, 6.045], [9.565, 7.321, 13.082], [6.683, 7.696, 7.94], [9.162, 6.326, 11.919], [1.171, 7.761, 9.401], [5.98, 9.612, 12.093], [2.719, 5.634, 9.109], [7.82, 4.75, 7.098], [2.595, 2.684, 7.374], [5.491, 1.182, 6.211], [2.388, 1.08, 12.295], [4.826, 5.465, 12.387], [5.676, 7.987, 12.464], [5.971, 9.871, 10.454], [7.615, 5.301, 8.616], [2.109, 6.927, 8.354], [10.08, 1.79, 8.211], [5.999, 6.73, 10.304], [6.416, 6.373, 8.824], [4.412, 10.348, 8.173], [3.906, 3.559, 7.694], [4.159, 0.345, 6.637], [4.773, 0.095, 12.679], [7.228, 9.928, 13.019], [9.396, 4.462, 6.935], [4.365, 2.793, 12.5], [4.237, 1.249, 10.388], [6.806, 7.455, 6.328], [1.114, 6.364, 7.222], [6.284, 1.548, 8.708], [2.072, 2.208, 8.811], [2.573, 7.153, 5.193], [4.028, 4.717, 8.815], [5.128, 5.672, 8.162], [0.38, 3.33, 10.345], [10.042, 8.005, 9.508], [6.64, 1.864, 7.142], [7.368, 5.939, 6.073], [2.279, 4.411, 11.999], [1.077, 1.123, 13.263], [10.125, 4.984, 12.204], [9.821, 0.165, 11.149], [9.496, 8.738, 6.4], [3.752, 9.564, 5.745], [1.523, 3.654, 6.701], [3.924, 1.29, 11.963], [0.614, 2.005, 9.422], [4.374, 4.105, 10.263], [0.493, 5.216, 5.005], [7.519, 5.972, 12.242], [6.892, 3.44, 6.865], [0.444, 2.661, 12.956], [9.544, 8.254, 7.961], [1.056, 6.641, 5.63], [9.379, 6.732, 10.342], [9.581, 9.209, 10.47], [0.621, 0.684, 10.304], [3.296, 7.754, 7.609], [2.926, 1.389, 6.484], [8.011, 1.134, 6.745], [10.43, 0.084, 12.702], [3.918, 4.208, 11.811], [10.473, 7.84, 5.448], [5.292, 7.533, 5.712], [9.605, 1.288, 6.717], [10.063, 10.273, 6.335], [5.277, 0.468, 9.421], [0.107, 3.94, 5.997], [7.954, 8.522, 5.858], [10.096, 2.412, 5.608], [6.0, 6.493, 11.874], [6.535, 3.944, 15.109], [8.536, 2.276, 21.137], [1.951, 4.027, 23.178], [8.671, 0.526, 24.56], [1.899, 5.721, 19.652], [4.669, 7.532, 22.984], [3.424, 0.528, 24.569], [6.085, 2.278, 23.459], [8.553, 9.244, 21.173], [1.809, 9.48, 19.397], [1.802, 2.332, 19.649], [9.922, 4.03, 22.974], [0.545, 2.31, 21.336], [9.92, 0.529, 22.978], [4.72, 2.281, 24.936], [5.792, 9.296, 21.35], [4.67, 0.532, 22.982], [0.838, 5.778, 23.46], [0.882, 7.547, 19.385], [4.419, 5.367, 16.887], [6.959, 2.586, 17.458], [9.919, 7.529, 22.975], [1.95, 7.53, 23.179], [3.265, 2.278, 21.116], [9.968, 2.281, 24.934], [7.528, 9.279, 24.983], [7.528, 5.774, 24.989], [7.113, 9.387, 19.779], [6.085, 9.278, 23.462], [1.833, 2.642, 17.464], [5.735, 3.979, 19.304], [2.277, 2.278, 24.995], [9.887, 7.611, 20.853], [9.679, 0.58, 20.887], [3.274, 5.762, 21.19], [2.278, 9.279, 24.994], [0.624, 9.339, 21.26], [3.422, 7.528, 24.571], [7.2, 0.528, 23.168], [4.67, 4.036, 22.984], [1.95, 0.528, 23.181], [3.098, 4.004, 19.237], [0.837, 2.278, 23.463], [5.806, 2.262, 21.265], [7.02, 5.602, 19.5], [5.842, 5.691, 21.268], [9.969, 9.274, 24.934], [8.674, 7.525, 24.561], [7.12, 2.234, 19.608], [7.527, 2.276, 24.983], [4.393, 0.513, 20.804], [4.567, 7.43, 20.81], [0.836, 9.277, 23.463], [9.658, 4.071, 20.86], [7.2, 4.028, 23.169], [5.803, 0.46, 19.361], [8.604, 6.029, 20.709], [0.558, 0.639, 19.417], [7.197, 7.526, 23.176], [3.422, 4.028, 24.57], [9.969, 5.776, 24.931], [8.673, 4.026, 24.559], [0.555, 5.841, 21.336], [3.043, 0.68, 19.197], [4.72, 5.779, 24.946], [3.349, 9.12, 20.72], [2.277, 5.779, 24.99], [4.408, 4.0, 20.865], [3.707, 6.768, 19.011], [6.213, 7.557, 19.481], [4.722, 9.281, 24.94], [6.083, 5.776, 23.467], [0.583, 4.083, 19.476], [1.073, 6.383, 14.476], [8.532, 9.673, 16.395], [9.79, 7.265, 16.226], [8.307, 0.529, 19.313], [5.532, 8.012, 16.677], [1.399, 0.864, 14.768], [6.976, 5.456, 17.424], [9.656, 8.676, 17.282], [1.879, 5.584, 17.474], [3.975, 7.353, 17.113], [8.619, 1.191, 11.165], [2.772, 4.086, 16.878], [0.72, 9.501, 17.417], [3.165, 8.852, 17.846], [4.384, 2.977, 16.761], [3.085, 7.448, 15.58], [6.059, 3.986, 16.78], [8.269, 3.959, 19.378], [8.801, 8.212, 18.851], [2.326, 4.181, 15.197], [7.518, 7.903, 14.659], [3.184, 0.522, 16.345], [8.011, 1.837, 13.393]]}, "structure_after_r2SCAN": {"cell_angstrom": [10.5, 10.5, 30.0], "elements": "Si Si O O Si O Si O Si Si O O O O O O Si O O Si O O Si O O O O O Si O O O O Si O O Si Si O O Si O Si Si O O Si Si O O O O O O Si O O O O O O O Si O O Si O Si Si O O Si O O O Hf Hf O Hf Hf O Hf Hf O O O O O O Hf O O O O O O O O O Hf Hf O O O Hf Hf O O O Hf O O O O Hf O Hf O O Hf Hf O Hf Hf Hf Hf O O O O O Hf O Hf O O O O O Hf O O O Hf O Ba O O O O O O W O W O W O O O O W O O O Ba Ba Ba", "tags": "101011110001111000100001101100000001100111100011101010011100011000010001112212221112122122111221222121121112122221211122121121211122221121211122111111111111111111111111", "positions_angstrom": [[0.742, 3.944, 11.734], [3.743, 7.962, 6.045], [9.696, 7.429, 12.972], [6.683, 7.696, 7.94], [9.197, 6.388, 11.889], [1.199, 7.787, 9.398], [6.14, 9.67, 12.089], [2.717, 5.632, 9.104], [7.82, 4.75, 7.098], [2.595, 2.684, 7.374], [5.491, 1.182, 6.211], [2.571, 0.891, 12.41], [4.848, 5.552, 12.359], [5.672, 8.084, 12.446], [6.019, 9.904, 10.446], [7.615, 5.301, 8.616], [2.109, 6.927, 8.354], [10.08, 1.79, 8.211], [6.02, 6.766, 10.299], [6.416, 6.373, 8.824], [4.412, 10.348, 8.173], [3.906, 3.559, 7.694], [4.159, 0.345, 6.637], [5.089, 0.311, 12.72], [7.467, 9.849, 12.938], [9.396, 4.462, 6.935], [4.292, 2.892, 12.531], [4.27, 1.274, 10.403], [6.806, 7.455, 6.328], [1.114, 6.364, 7.222], [6.284, 1.548, 8.708], [2.072, 2.208, 8.811], [2.573, 7.153, 5.193], [4.028, 4.717, 8.815], [5.128, 5.672, 8.162], [0.38, 3.48, 10.228], [10.069, 8.043, 9.494], [6.64, 1.864, 7.142], [7.368, 5.939, 6.073], [2.292, 4.549, 11.888], [1.171, 1.189, 13.201], [10.117, 5.035, 12.156], [9.881, 0.216, 11.172], [9.496, 8.738, 6.4], [3.752, 9.564, 5.745], [1.523, 3.654, 6.701], [4.051, 1.342, 11.991], [0.604, 2.089, 9.414], [4.408, 4.118, 10.258], [0.493, 5.216, 5.005], [7.566, 6.125, 12.23], [6.892, 3.44, 6.865], [0.599, 2.686, 12.757], [9.544, 8.254, 7.961], [1.056, 6.641, 5.63], [9.386, 6.792, 10.31], [9.685, 9.288, 10.432], [0.675, 0.83, 10.383], [3.296, 7.754, 7.609], [2.926, 1.389, 6.484], [8.011, 1.134, 6.745], [10.538, 0.092, 12.713], [3.924, 4.312, 11.791], [10.473, 7.84, 5.448], [5.292, 7.533, 5.712], [9.605, 1.288, 6.717], [10.063, 10.273, 6.335], [5.287, 0.47, 9.423], [0.107, 3.94, 5.997], [7.954, 8.522, 5.858], [10.096, 2.412, 5.608], [6.033, 6.592, 11.881], [6.931, 5.256, 14.908], [9.035, 3.39, 20.832], [2.453, 5.152, 22.878], [9.173, 1.651, 24.26], [2.378, 6.838, 19.376], [5.171, 8.657, 22.684], [3.926, 1.653, 24.269], [6.587, 3.403, 23.159], [9.057, 10.338, 20.814], [2.275, 10.597, 19.112], [2.301, 3.447, 19.37], [10.424, 5.155, 22.674], [1.04, 3.44, 21.044], [10.422, 1.654, 22.678], [5.222, 3.407, 24.636], [6.298, 10.427, 21.043], [5.172, 1.657, 22.682], [1.34, 6.903, 23.16], [1.366, 8.654, 19.13], [4.855, 6.481, 16.672], [7.448, 3.699, 17.149], [10.421, 8.654, 22.675], [2.452, 8.655, 22.88], [3.771, 3.399, 20.824], [10.47, 3.406, 24.634], [8.03, 10.404, 24.684], [8.029, 6.899, 24.689], [7.596, 10.503, 19.452], [6.587, 10.403, 23.162], [2.293, 3.738, 17.192], [6.218, 5.115, 18.964], [2.779, 3.404, 24.695], [10.388, 8.722, 20.573], [10.169, 1.695, 20.585], [3.768, 6.873, 20.907], [2.78, 10.404, 24.694], [1.116, 10.467, 20.968], [3.924, 8.654, 24.271], [7.702, 1.653, 22.868], [5.172, 5.161, 22.684], [2.452, 1.654, 22.881], [3.588, 5.126, 18.938], [1.339, 3.403, 23.163], [6.312, 3.402, 20.952], [7.514, 6.751, 19.22], [6.339, 6.803, 20.961], [10.471, 10.4, 24.634], [9.176, 8.65, 24.261], [7.626, 3.352, 19.303], [8.028, 3.401, 24.683], [4.89, 1.629, 20.498], [5.04, 8.558, 20.517], [1.338, 10.403, 23.163], [10.154, 5.188, 20.567], [7.702, 5.153, 22.869], [6.295, 1.584, 19.056], [9.105, 7.17, 20.401], [1.054, 1.779, 19.135], [7.698, 8.651, 22.876], [3.924, 5.153, 24.27], [10.471, 6.901, 24.631], [9.175, 5.151, 24.259], [1.044, 6.944, 21.05], [3.528, 1.789, 18.907], [5.222, 6.904, 24.646], [3.844, 10.244, 20.423], [2.779, 6.904, 24.69], [4.909, 5.117, 20.563], [4.132, 7.927, 18.738], [6.663, 8.681, 19.18], [5.224, 10.406, 24.64], [6.585, 6.901, 23.167], [1.07, 5.195, 19.186], [1.505, 7.379, 14.064], [8.878, 10.666, 15.919], [10.317, 8.308, 15.909], [8.8, 1.652, 19.005], [5.919, 9.103, 16.353], [1.371, 1.106, 14.744], [7.442, 6.613, 17.159], [10.062, 9.769, 16.865], [2.325, 6.685, 17.198], [4.368, 8.47, 16.819], [8.681, 1.224, 11.235], [3.238, 5.195, 16.626], [1.071, 10.613, 17.241], [3.571, 9.992, 17.517], [4.844, 4.082, 16.48], [3.461, 8.48, 15.303], [6.492, 5.105, 16.578], [8.747, 5.092, 19.104], [9.196, 9.306, 18.416], [2.8, 5.234, 14.936], [7.797, 7.942, 14.702], [3.418, 1.61, 16.023], [8.252, 1.722, 13.559]]}, "run_times": ["melt and quench of 2 cells with the learned potential PET-MAD, 64 runs (168 atoms): 2,217 to 6,016 s each on 4 vCPUs (AMD EPYC, Intel Xeon).", "r²SCAN relaxation, 128 runs (168 atoms): 144 to 1,282 s each on 16 vCPUs (AMD EPYC, Intel Xeon).", "HSE06 single point, 4 runs (168 atoms): 447 to 1,241 s each on 16 vCPUs (AMD EPYC, Intel Xeon)."]}